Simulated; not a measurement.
{"formula": "C10H11F4N3O6", "space_group": "C2", "property": "effective masses", "method": {"name": "r²SCAN+rVV10 without spin–orbit coupling or phonons, as the bare bands' conductivity masses, averaged over each edge's carriers at 300 K", "program": "The DFT code and BoltzTraP2 26.3.1"}, "notes": ["A carrier's mass is the harmonic mean over directions.", "The distance to the next band is the least at one k-point, among the states within 0.1 eV of the edge.", "A density-of-states mass gives the effective density of states at 300 K, and can lie under the conductivity mass where a band isn't parabolic.", "Values are capped at 50 mₑ. A heavier mass is only rough, and the interpolation's noise can make it far too light.", "Coordinates of k are in the reciprocal axes of the conventional cell.", "The remaining notes are on the crystal's structure and ground state.", "In a crystal of molecules, the gap in r²SCAN+rVV10 was typically 35 to 45% narrower than by G₀W₀ in our tests."], "structure": {"cell": {"a": 21.713, "b": 5.029, "c": 15.419, "beta": 132.78}, "sites": [["C", "4c", 0.0163, 0, 0.2142], ["C", "4c", 0.0287, 0.2034, 0.7691], ["C", "4c", 0.0994, 0.1122, 0.2567], ["C", "4c", 0.1084, 0.6606, 0.5934], ["C", "4c", 0.1536, 0.9025, 0.2599], ["C", "4c", 0.164, 0.8671, 0.6477], ["C", "4c", 0.1659, 0.6879, 0.5184], ["C", "4c", 0.1887, 0.0592, 0.74], ["C", "4c", 0.2181, 0.7039, 0.8799], ["C", "4c", 0.2508, 0.9485, 0.8656], ["H", "4c", 0.0691, 0.5827, 0.6066], ["H", "4c", 0.0719, 0.408, 0.4516], ["H", "4c", 0.1178, 0.5647, 0.8383], ["H", "4c", 0.1236, 0.3554, 0.0013], ["H", "4c", 0.1331, 0.1215, 0.723], ["H", "4c", 0.146, 0.5545, 0.109], ["H", "4c", 0.1639, 0.2221, 0.1295], ["H", "4c", 0.1793, 0.6576, 0.4634], ["H", "4c", 0.2165, 0.2352, 0.737], ["H", "4c", 0.2425, 0.0229, 0.6212], ["H", "4c", 0.2399, 0.602, 0.0765], ["O", "4c", 0.0054, 0.2145, 0.6702], ["O", "4c", 0.0834, 0.3431, 0.8585], ["O", "4c", 0.1392, 0.7304, 0.8261], ["O", "4c", 0.149, 0.9007, 0.1747], ["O", "4c", 0.196, 0.7573, 0.3493], ["O", "4c", 0.2379, 1.0106, 0.0643], ["N", "4c", 0.1111, 0.5528, 0.5138], ["N", "4c", 0.1651, 0.3909, 0.0921], ["N", "4c", 0.1991, 0.8769, 0.5995], ["F", "4c", 0.0326, 0.9304, 0.9009], ["F", "4c", 0.034, 0.7756, 0.2762], ["F", "4c", 0.0794, 0.3187, 0.1846], ["F", "4c", 0.1446, 0.2138, 0.3676]], "relaxed_in": "r²SCAN+rVV10", "starting_structure": "a measured one from the Crystallography Open Database"}, "values": {"electron_mass_mₑ": 24, "electron_masses_by_direction_mₑ": {"along b": 9.4, "at 2° from the normal to the ab plane": "over 50", "at 2° from a": "over 50"}, "electron_density_of_states_mass_mₑ": 10, "effective_density_of_conduction_states_at_300_K_per_cm3": 8.1e+20, "conduction_bottom_at": "zone-boundary point k = (1, 0, −0.5)", "distance_to_the_next_conduction_band_eV": 0.03, "hole_mass_mₑ": 12, "hole_masses_by_direction_mₑ": {"along b": 4.2, "at 12° from a": "over 50", "at 12° from the normal to the ab plane": "over 50"}, "hole_density_of_states_mass_mₑ": 9.0, "effective_density_of_valence_states_at_300_K_per_cm3": 6.7e+20, "valence_top_at": "zone-boundary point k = (0.5, 0.5, −0.5)", "distance_to_the_next_valence_band_eV": 0.01}, "ground_state": {"method": "r²SCAN+rVV10", "program": "dft", "energy_above_hull_meV_per_atom": 208, "magnetic_order": "none"}, "notes_on_the_results": {"notes": ["Electrons, whose edge lies at the zone-boundary point k = (1, 0, −0.5): 9.44 mₑ along b, 76 at 2° from the normal to the ab plane and 260 at 2° from a, with a harmonic mean of 24.4. Their density-of-states mass, with all bands and valleys, is 10.1 mₑ. At the edge's own wavevector, the next band lies 0.11 eV higher. Among the states within 0.1 eV of the edge, that vertical distance falls to about 0.03 eV.", "Holes, whose edge lies at the zone-boundary point k = (0.5, 0.5, −0.5): 4.23 mₑ along b, 95 at 12° from a and 450 at 12° from the normal to the ab plane, with a harmonic mean of 12.0. Their density-of-states mass, with all bands and valleys, is 8.97 mₑ. At the edge's own wavevector, the next band lies 0.11 eV lower. Among the states within 0.1 eV of the edge, that vertical distance falls to about 0.01 eV."], "on_the_method": {"known_error": "We have no test on crystals of molecules or on bands as narrow as its electrons' and holes', whose masses depend strongly on the functional, and whose real carriers often hop as small polarons."}}, "run_times": {"this_property": ["r²SCAN+rVV10 single point with band energies, 5 runs (68 atoms, 20 k-points): from 17 s (bands at 1 k-point) to 5.0 min (bands at 320 k-points) on 16 vCPUs, summing to 11 min.", "BoltzTraP2, band interpolation and Boltzmann transport (68 atoms, 10 bands, 123 irreducible k-points): 3 s on 4 vCPUs (Intel Xeon).", "Together these used 3.0 vCPU-hours."]}}